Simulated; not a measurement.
{"formula": "La2Zn3Al", "space_group": "Fmmm", "property": "magnetic moments under pressure", "method": {"name": "r²SCAN, from cells of slightly less and more volume with the shape and atoms relaxed, at 0 K", "program": "dft", "known_error": "In our tests of r²SCAN on three strongly magnetic metals, the net moment's fall with pressure was within 12% of the measured one in two of them, but three times too small in YFe₂, and in 29 crystals whose d ln m/d ln V was 1 or more, another meta-GGA found no magnetic order in half, and typically differed by a factor of two in the rest."}, "caution": "Some of these results are doubtful; see the notes after them.", "structure": {"cell": {"a": 7.808, "b": 9.177, "c": 15.837}, "sites": [["La", "8f", 0.25, 0.25, 0.25], ["La", "8g", 0.2349, 0, 0], ["Zn", "8i", 0, 0, 0.1682], ["Zn", "16m", 0, 0.2455, 0.4173], ["Al", "8i", 0, 0, 0.336]], "relaxed_in": "r²SCAN", "starting_structure": "a calculated one from the Alexandria database"}, "values": {"log_moment_slope_with_log_volume": null, "hydrostatic_bulk_modulus_GPa": 54.2}, "ground_state": {"method": "r²SCAN", "program": "dft", "energy_above_hull_meV_per_atom": 36, "magnetic_order": "ferromagnetic", "kind_of_order_is_decided_in_this_method": false}, "notes_on_the_results": {"notes": ["With 2% less and more volume (steps of 0.02 in ln V), and the shape and atoms relaxed, in the same magnetic order, the pressure changes by +1.10 and −1.06 GPa, which is a bulk modulus of 54.2 GPa. Each 1% of volume changes a by 0.69%, b by 0.16% and c by 0.15%.", "The integral of the spin density's size, which is 0.10 μB per atom, changes by +5.39% when squeezed and by −9.53% when stretched. Those make no single slope, as where the spin state changes. The squeezed side alone gives a d ln m/d ln V of −2.70 and the stretched side −4.76, and neither counts as a result.", "Its elastic constants didn't settle whether the structure is mechanically stable, and these results are for it with its symmetry kept.", "The remaining notes are on the crystal's structure and ground state.", "Another structure of this formula, one from our own calculations in space group Cm, lies 33 meV per atom below the crystal.", "The magnetic order is undecided, since the lowest states are too close to rank with confidence. DFT often gives a metal weak moments that the real one lacks, so this one's may not be real."]}, "run_times": {"this_property": ["r²SCAN relaxation in a fixed cell, 8 runs (12 atoms, 320 k-points, spin-polarised): from 30 s (1 step) to 77 s (3 steps) on 16 vCPUs, summing to 7.2 min."]}}